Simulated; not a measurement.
{"film": "Cu", "face": "Cu(111)", "precursor": "Cu(hfac)(vtms)", "co_reactants": ["N2H4"], "abbreviations": {"vtms": "vinyltrimethylsilane, SiC5H12", "Hhfac": "hexafluoroacetylacetone (enol), C5H2O2F6", "hfac": "hexafluoroacetylacetonate, C5HO2F6"}, "about": "A calculated cycle of thermal atomic layer deposition (ALD), in growth on one face of the film itself, so it says nothing of nucleation on another material. Its values are calculated, and use a measurement only where they say so. The precursor and the process may never have been tried, and volatility wasn't calculated. * marks an adsorbed species, (g) a gas and (s) a solid. Formulas show which atoms are joined, and no multiple bonds.", "caveat": "In rev-vdW-DF2's tests of this slab with Cl, CO and an adatom, a finer k-mesh than the energies' moved an energy of adsorption by up to 0.02 eV (1.4%), a wider cell (where the site was the same) by 0.03 eV (2.2%), and more held layers by 0.04 eV (3.0%), where the percentages are of those energies' mean size.", "series": ["Thermal ALD on Cu(111) with N2H4, in which the metal's precursor changes", "Thermal ALD on Cu(111) from Cu(hfac)(vtms), in which the co-reactant changes", "Thermal ALD from Cu(hfac)(vtms) and N2H4, in which the film or its face changes"], "method": {"slab": "The slab was cut from the crystal at rev-vdW-DF2's lattice (a = 3.608 Å), and is 6.2 Å thick, with its lowest 50% of atoms held.", "dft": "Plane-wave PAW DFT in our DFT code. Each adsorbed fragment and each step was calculated alone on a slab about 11 to 14 Å wide. Learned potentials proposed poses and paths, and rev-vdW-DF2 gave the structures and the adsorbates' harmonic vibrations. r²SCAN+rVV10, optB88-vdW and RPBE are single points on those. optB88-vdW is close kin to rev-vdW-DF2, so their agreement shows little. RPBE has no dispersion, and can leave a molecule unbound on those structures, which acts as a false barrier to its landing, so its kinetics means little for bulky precursors.", "network": "The steps were listed by rule: the loss of each ligand, the scissions of small fragments, chosen transfers of H and of ligands, and the ways to volatile products. A step outside that list may be faster. A metal complex or silane that any of our cycles doses is taken only in the pose in which it lands, even where a step makes it on the face. Some have a form that is lower by 0.2 to about 2 eV, so such a step can be far too slow. A larger ligand breaks down only by the one or two routes that a rough search with the learned potential PET-MAD found easiest, and takes H in one order. That choice matters: for one Ru precursor, adding other cycles' carbon fragments cut the growth 7 to 600 times, and the precursor's own deposition thousands of times.", "rates": "Harmonic transition-state theory, on the adsorbates' own modes less a saddle's lowest, with those under 50 cm⁻¹ raised to that, and ideal gases with their full entropy. There's no tunnelling, and equivalent paths count once. Diffusion and a molecule's landing in its adsorbed state are assumed to have no barrier. An atom joins or leaves a solid, with no barrier, as a bare adatom. On a flat face a lone one usually lies well above the solid, so the last ligand may leave more easily at a real step or island. A metal atom can also do so with one of the face's O, as at a kink, and in a further run with one halogen. Either can give etching, which may or may not be real. Where DFT's layers of a compound film's own elements, or of Al or Zn, gather into islands, atoms also pass straight between those and the solids, which can speed etching as well as growth, though a step's values are a lone adatom's. Other atoms first have to leave theirs.", "simulation": "Our own mean-field rate equations, with 15 sites a nm² and nothing fitted to measurements, ran from the clean face for up to 100 cycles. Residues can go on building up for thousands, so even a growth that isn't marked as still changing may later fall, or stop. By-products never return, one with a metal, Si or B but no C or H leaves no faster than its vapour pressure in that functional allows (where it isn't also a reactant, and the calculated solids and 100 Pa of O2 can make it up; RPBE's is often many powers of ten above the others', and can give false etching), and the face keeps its structure. In a cycle, residues stay on top and block the face, and a solid that their chemical potentials favour is only noted. The precursor was also run by itself, on the steps that all its cycles on this face share, and once more with its metal's carbides, nitrides, oxides and phosphides free to grow and one atomic layer of the film within reach. Any carbon of its own can also become graphite, with no barrier, in a third such run, and in no other. In those three its own O, and its N except on a nitride, are crowded as its other fragments are. No other solid has a surface of its own, so the model can miss the growth of an oxide that ends a real window. The cycles ended sooner only where they repeated exactly, or were very slow to integrate. Any others are marked as still changing if their deposit varied by over 5% plus 0.005 atoms a nm² in the last 30, unless they swing. A swing's mean can depend on the time steps. Bare foreign adatoms that are under 1e-20 a site name no solid, unless the face also holds islands of them, or bare carbon chains.", "crowding": "A fragment's binding weakens as in DFT's layers of it, or of one with the same two or more atoms other than H, and steeply beyond the densest, which a small cell can make too sharp for a large ligand. Any other, and NH3, is raised by the layer's spreading pressure times its van der Waals footprint, and if it's volatile by at most its binding. Any attraction in DFT's layers is left out, unless single atoms gather into islands. A gas with a calculated vapour pressure counts as volatile above 1e-4 Pa, a sharp switch that can itself start or stop the growth. Only this cycle's own layers lend their curves, so another cycle on this face may crowd the same fragment differently. A molecule that may lie on top of the layer takes almost no room, so one that evaporates slowly can pile up past a layer. A metal complex's saddle is raised as its reactants are, and any other by the mean of its two sides. There are no hydrogen bonds between unlike species, so NH3 and H2O are hindered too much. In 5678 of our rev-vdW-DF2 calculations of a fragment or a saddle in a layer of another, made after this rule was chosen, the mean rise was 0.52 eV, and 0.80 eV by this rule, whose mean error was 0.50 eV (77% of the rises' mean size). 40% of those layers were of O, CO, Cl or F, and 75% on pure metals. A full layer can jam, since a step's products need their whole size in it, which can give a false lack of growth. Growth can be very sensitive to those sizes: making one residue 7% smaller cut one cycle's a hundredfold, and giving fragments that differ only in H their own sizes, in place of one, moved some onsets by over 200 K, in several functionals alike. The model also assumes that H crowds only H, that bare metal atoms crowd only each other, that a co-reactant's own O, N, halogen, Si, B, Al or Zn species crowd only each other (but for O beside a halide or oxide precursor), and that all the rest crowd each other. In DFT's layers those groups do crowd each other. The assumption stands in for a real layer's defects and for reactions on top of it, so the groups' amounts can add up to more than a real face holds. One further run has a single group. Where a layer was calculated in two cells, and its lone fragment binds more strongly in the wider one than in the narrower, that gain is left out, as is any smaller repulsion."}, "checks_against_measurements": ["This model missed our pass mark against published processes (70% of each outcome right, and temperatures within 50 K, better than guessing their median and 75% in order). So did an earlier version, whose cases guided its changes. It ran at its own doses, on flat faces, and is fitted to no case, but wasn't built blind to any. Growth counted, self-limited or not, at any temperature that the paper tried, unless one foreign solid stayed favoured. The figures are rev-vdW-DF2's. Its new cases are too few for a pass. Of 6 processes that grew the metal, it grew it in 3, but all of those are just old cases with one more dose. In 6 that grew an oxide or a nitride, it grew no metal, but nothing else either. For 7 precursors, its temperatures of decomposition were a mean 219 K from the published ones (42% of the absolute temperature; +162 K with its sign), or 120 K (23%; +40 K) if their carbon can become graphite, against 85 K for guessing their median. Many of the published ones are only upper bounds, and one is disputed. On the old cases, which are no test of the changes, it grew the metal in 19 of the 24 that did (RPBE in 4, and rev-vdW-DF2 in 2 if every adsorbate crowds every other), and wrongly in 3 of the 11 that didn't. It was off by 78 K (16%; +58 K) in 18 lowest reported temperatures of growth, against 47 K for guessing, and by 267 K (50%; +255 K) in 8 of decomposition, or 126 K (24%; +37 K) with graphite, against 86 K. Temperatures outside 50 to 650 °C count as those ends, and without graphite 9 of the 15 precursors didn't decompose below 650 °C. Most of the processes that grew the metal burn the ligands of Ru, Rh or Ir, and none confirms the model's growth from a chloride, or of a silicide or an aluminide.", "The model also missed our pass mark on published processes for Co, Cu, Ni, Pt, W and four nitrides, with no silicide or aluminide among them. They were listed beforehand, but the model was then changed after runs on closely related cycles, and a few weren't calculated. In rev-vdW-DF2 it grew the metal in 13 of 15 that did (7 if every adsorbate crowds every other, and 4 in RPBE), though two of those were only a Cu precursor's own decomposition. The count stayed at 13 until more of nitrogen's steps were added, which made it 14, but that came after these results had been seen, so the gain is no test. It grew the metal in just 2 of 12 more that had been set aside as poorer tests. It grew a conducting nitride in 2 of 10 that did, and only from 450 °C. Of 28 that gave an oxide, another nitride or nothing, it wrongly grew the conductor in 11 (4 with that crowding), and nothing in 14. With O₂ or O₃ as the only co-reactant, all 12 processes of Co, Cu, Ni and W really gave oxides, but it gave the metal in 7. It was off by a mean 122 K (23% of the absolute temperature; +89 K with its sign) in 11 lowest reported temperatures of growth, most of all on the nitrides, against 79 K for guessing their median. In 11 temperatures of decomposition, many only bounds and none on Cu or Ni, it was off by 264 K (51%; +264 K), or 135 K (26%; +84 K) with graphite, against 66 K. Those figures count as 650 °C the 2 that didn't grow below that, and the 7 that didn't decompose (1 with graphite).", "Against the tabulated enthalpies of 26 whole reactions of 12 precursors (halides, carbonyls and RuO₄), for each molecule of precursor, the mean absolute error was 1.57 eV (47% of the mean size) in rev-vdW-DF2, 1.59 (47%) in r²SCAN+rVV10, 1.94 (57%) in optB88-vdW and 1.76 (52%) in RPBE. Every one was too far uphill in every method, so the methods' spread doesn't show this error. VASP repeated three of them in all but RPBE, and was a further 0.05 to 0.36 eV uphill (2% to 13% of the error). In rev-vdW-DF2, 93 differences between them of over 0.3 eV (5.1 on average) were 15% off, and 95% had the right sign. So rev-vdW-DF2 missed our pass mark (0.5 eV and 15%). For 3 that burn two precursors' ligands, the mean absolute error was 5.53 eV (8.9% of the mean size) in rev-vdW-DF2, 4.46 (7.1%) in r²SCAN+rVV10, 5.67 (9.1%) in optB88-vdW and 4.88 (7.8%) in RPBE. So rev-vdW-DF2 missed our pass mark (the same).", "Against 15 barriers of small molecules on Ru, Rh, Ir and NiAl, derived from measurements (three are those of functionals that match molecular beams, one of them RPBE), the mean absolute error was 0.41 eV (46% of the mean size) in rev-vdW-DF2, 0.50 (55%) in r²SCAN+rVV10, 0.35 (39%) in optB88-vdW and 0.16 (18%) in RPBE. On average rev-vdW-DF2 put the 7 from the gas 0.56 eV (77%) too low, the 5 splittings on the surface 0.29 eV (31%) too low and the 3 recombinations 0.28 eV (22%) too high. In rev-vdW-DF2, 29 differences between them of over 0.2 eV (0.87 on average) were 58% off, and 86% had the right sign. So rev-vdW-DF2 missed our pass mark (0.2 eV and 25%, with differences under 50% off and 85% right in sign). RPBE met it. Trends between faces are barely tested. No measured case had a halogen, a precursor or a large ligand, or was on Mo or a silicide.", "Against 9 binding energies of H, O and small molecules on Ru, Rh and Ir, derived from measurements, the mean absolute error was 0.33 eV (29% of the mean size) in rev-vdW-DF2, 0.49 (43%) in r²SCAN+rVV10, 0.33 (29%) in optB88-vdW and 0.29 (25%) in RPBE. In rev-vdW-DF2, all of them were too strong. RPBE's error is mostly that of NH₃ and two alkanes, which it binds too weakly or not at all. So rev-vdW-DF2 missed our pass mark (0.2 eV and 25%, with differences under 50% off and 85% right in sign). Trends between faces are barely tested. No measured case had a halogen, a precursor or a large ligand, or was on Mo or a compound."], "this_network": {"fragments": 95, "steps": {"with a saddle": 136, "with no saddle on their lowest proposed path": 1, "with an estimated top": 3, "dropped, since a fragment of theirs falls apart by itself": 1}, "layers": 20}, "how_steps_are_given": "All are for the bare face, and count from reactants that lie apart, so crowding changes them. A rate is the constant times each reactant's coverage, and a landing's is for one site at its dose's pressure. The lists of fastest steps rank only scissions, chosen transfers and desorption, and not additions or most other reverse steps, which may be faster.", "cycle": {"simulation": "rev-vdW-DF2's at 175 °C", "outcome": "self-limited growth, with solid C favoured", "its last cycle's balance for each Cu atom, to two figures, without traces but with side reactions, which an endless supply of gas can make huge": "1.2 Cu(hfac)(vtms)(g) + 4.1 N2H4(g) → Cu(s) + 0.19 Cu(hfac)2(g) + 0.81 Hhfac(g) + 1.2 vtms(g) + 0.86 NHNH(g) + 0.95 N2(g) + 4.7 NH3(g)", "route": "One closed route along that cycle's net flows, for one unit of Cu. Others run beside it, so its net reaction needn't be the balance.", "net": {"reaction": "Cu(hfac)(vtms)(g) + N2H4(g) → Cu(s) + Hhfac(g) + vtms(g) + 3/4 NHNH(g) + 1/2 NH3(g)", "electronic energy, and free energy at 200, 300 and 400 °C with each gas at 1 bar, in eV": {"rev-vdW-DF2": [0.51, -0.67, -0.89, -1.1], "r²SCAN+rVV10": [0.64, -0.54, -0.76, -0.97], "optB88-vdW": [0.57, -0.61, -0.82, -1.04], "RPBE": [0.31, -0.87, -1.08, -1.3]}, "by_other_methods": {"about": "Enthalpy at 298 K, partly from measurement. The gases and the solid's free atoms are in each method, in Gaussians, with rev-vdW-DF2's vibrations. It has no spin–orbit coupling, whose lowering of a heavy atom would put deposition further downhill. No rate or simulation uses it. Against the tabulated enthalpies of 12 reductions of gaseous halides and oxides by H₂, the mean absolute error was 0.46 eV (20% of the mean size) in ωB97M-V, 0.55 (23%) in ωB97M(2) and 0.35 (15%) in CCSD(T). So ωB97M-V missed our pass mark (0.5 eV and 15%). On the 26 reactions by which the slabs' methods were checked, the mean absolute error was 0.72 eV (21% of the mean size) in ωB97M-V, 0.85 (25%) in ωB97M(2) and 0.32 (9.4%) in CCSD(T). On the 3 that burn ligands, the mean absolute error was 1.68 eV (2.7% of the mean size) in ωB97M-V, 1.68 (2.7%) in ωB97M(2) and 0.32 (2.1%) in CCSD(T) (on the 1 that gave a value). No scored case had Rh or Ir.", "enthalpy_at_25_°C_eV": {"CCSD(T)": 0.73, "ωB97M-V": 0.38, "ωB97M(2)": 0.76}}}, "doses": [{"dose": "Cu(hfac)(vtms)", "sum": "Cu(hfac)(vtms)(g) → Cu(s) + hfac* + vtms(g)", "steps": [{"step": "Cu(hfac)(vtms)(g) → Cu(hfac)(vtms)*", "rev-vdW-DF2": [-1.21, 0.0, 3.6, 3.6, 3.5], "r²SCAN+rVV10": [-1.69, 0.0, 3.6, 3.6, 3.5], "optB88-vdW": [-1.57, 0.0, 3.6, 3.6, 3.5], "RPBE": [0.81, 0.81, -10.1, -8.4, -7.2]}, {"step": "Cu(hfac)(vtms)* → Cu(vtms)* + hfac*", "rev-vdW-DF2": [0.3, 0.3, 10.7, 11.3, 11.7], "r²SCAN+rVV10": [0.18, 0.18, 11.9, 12.1, 12.2], "optB88-vdW": [0.41, 0.41, 9.4, 10.3, 10.9], "RPBE": [0.07, 0.07, 12.7, 12.7, 12.8], "bonds_at_the_saddle": "Cu–O 2.42 Å", "log10_prefactor": 13.9}, {"step": "Cu(vtms)* → Cu* + vtms*", "note": "Its top is the highest of several saddles.", "rev-vdW-DF2": [0.73, 0.81, 4.4, 5.9, 7.0], "r²SCAN+rVV10": [0.72, 0.84, 4.2, 5.7, 6.8], "optB88-vdW": [0.73, 0.79, 4.7, 6.2, 7.2], "RPBE": [1.13, 1.13, 0.9, 3.1, 4.6], "bonds_at_the_saddle": "Cu–C 3.09 Å", "log10_prefactor": 13.1}, {"step": "vtms* → vtms(g)", "rev-vdW-DF2": [0.59, 0.59, 11.5, 12.5, 13.1], "r²SCAN+rVV10": [0.9, 0.9, 8.2, 9.7, 10.8], "optB88-vdW": [0.66, 0.66, 10.7, 11.8, 12.6], "RPBE": [-0.61, 0.0, 13.0, 13.1, 13.1], "log10_prefactor": 17.7}, {"step": "Cu* → Cu(s)", "reaction_energy_eV": {"rev-vdW-DF2": -0.81, "r²SCAN+rVV10": -0.97, "optB88-vdW": -0.76, "RPBE": -0.7}}]}, {"dose": "N2H4", "sum": "hfac* + N2H4(g) → Hhfac(g) + 3/4 NHNH(g) + 1/2 NH3(g)", "steps": [{"step": "N2H4(g) → N2H4*", "rev-vdW-DF2": [-0.8, 0.0, 5.2, 5.1, 5.1], "r²SCAN+rVV10": [-0.99, 0.0, 5.2, 5.1, 5.1], "optB88-vdW": [-0.83, 0.0, 5.2, 5.1, 5.1], "RPBE": [-0.2, 0.0, 3.8, 3.7, 3.6]}, {"step": "hfac* + N2H4* → Hhfac* + NH2NH*", "rev-vdW-DF2": [0.16, 0.37, 8.2, 8.7, 9.1], "r²SCAN+rVV10": [0.35, 0.56, 6.1, 7.0, 7.6], "optB88-vdW": [0.22, 0.39, 7.9, 8.5, 8.9], "RPBE": [0.04, 0.38, 8.0, 8.6, 9.0], "bonds_at_the_saddle": "N–H 1.67 Å, O–H 1.05 Å", "log10_prefactor": 11.9}, {"step": "Hhfac* → Hhfac(g)", "rev-vdW-DF2": [0.47, 0.47, 12.9, 13.1, 13.1], "r²SCAN+rVV10": [0.67, 0.67, 10.7, 11.8, 12.5], "optB88-vdW": [0.66, 0.66, 10.8, 11.9, 12.6], "RPBE": [-0.35, 0.0, 13.0, 13.1, 13.1], "log10_prefactor": 17.2}, {"step": "NH2NH* → NH2* + NH*", "rev-vdW-DF2": [-0.6, 1.0, 4.2, 5.9, 7.1], "r²SCAN+rVV10": [-0.79, 1.07, 3.4, 5.2, 6.5], "optB88-vdW": [-0.63, 0.95, 4.6, 6.2, 7.4], "RPBE": [-0.55, 1.0, 4.2, 5.9, 7.1], "bonds_at_the_saddle": "N–N 2.09 Å", "log10_prefactor": 14.6}, {"step": "2 NH2* → NH3* + NH*", "times": "1/2", "rev-vdW-DF2": [-0.13, 0.62, 7.8, 8.7, 9.4], "r²SCAN+rVV10": [-0.07, 0.71, 6.9, 8.0, 8.7], "optB88-vdW": [-0.12, 0.64, 7.6, 8.5, 9.2], "RPBE": [-0.19, 0.61, 7.9, 8.8, 9.5], "bonds_at_the_saddle": "N–H 1.21 Å, N–H 1.40 Å", "log10_prefactor": 14.2}, {"step": "NH3* → NH3(g)", "times": "1/2", "rev-vdW-DF2": [0.68, 0.68, 8.7, 9.7, 10.4], "r²SCAN+rVV10": [0.82, 0.82, 7.1, 8.4, 9.3], "optB88-vdW": [0.68, 0.68, 8.6, 9.6, 10.3], "RPBE": [0.22, 0.22, 13.0, 13.1, 13.1], "log10_prefactor": 15.6}, {"step": "2 NH* → NHNH*", "times": "3/4", "rev-vdW-DF2": [0.92, 1.63, -4.0, -1.0, 1.2], "r²SCAN+rVV10": [1.15, 1.78, -5.6, -2.3, 0.1], "optB88-vdW": [0.95, 1.64, -4.1, -1.0, 1.1], "RPBE": [0.79, 1.65, -4.2, -1.2, 1.0], "bonds_at_the_saddle": "N–N 1.88 Å", "log10_prefactor": 13.4}, {"step": "NHNH* → NHNH(g)", "times": "3/4", "rev-vdW-DF2": [0.96, 0.96, 7.1, 8.8, 9.9], "r²SCAN+rVV10": [1.34, 1.34, 3.1, 5.4, 7.0], "optB88-vdW": [0.91, 0.91, 7.7, 9.2, 10.2], "RPBE": [0.1, 0.1, 13.0, 13.1, 13.1], "log10_prefactor": 17.2}]}]}, "competing_reactions": {"fastest_steps_of_each_reactant_and_ligand": {"Cu(hfac)(vtms)*": [{"step": "Cu(hfac)(vtms)* → Cu(vtms)* + hfac*", "values": "as above"}, {"step": "Cu(hfac)(vtms)* → Cu(hfac)(vtms)(g)", "rev-vdW-DF2": [1.21, 1.21, 5.1, 7.3, 8.7], "r²SCAN+rVV10": [1.69, 1.69, 0.1, 3.1, 5.2], "optB88-vdW": [1.57, 1.57, 1.3, 4.1, 6.0], "RPBE": [-0.81, 0.0, 13.0, 13.1, 13.1], "log10_prefactor": 17.9}, {"step": "Cu(hfac)(vtms)* + H* → Cu(vtms)* + Hhfac*", "note": "Its top is the highest of several saddles.", "rev-vdW-DF2": [0.4, 0.88, 4.7, 6.2, 7.3], "r²SCAN+rVV10": [0.72, 1.07, 2.7, 4.6, 5.9], "optB88-vdW": [0.51, 0.93, 4.1, 5.7, 6.9], "RPBE": [-0.31, 0.8, 5.5, 6.9, 7.9], "bonds_at_the_saddle": "Cu–O 2.01 Å, O–H 1.31 Å", "log10_prefactor": 14.0}], "N2H4*": [{"step": "N2H4* → N2H4(g)", "rev-vdW-DF2": [0.8, 0.8, 8.0, 9.2, 10.1], "r²SCAN+rVV10": [0.99, 0.99, 6.0, 7.6, 8.7], "optB88-vdW": [0.83, 0.83, 7.7, 9.0, 9.9], "RPBE": [0.2, 0.2, 13.0, 13.1, 13.1], "log10_prefactor": 16.3}, {"step": "hfac* + N2H4* → Hhfac* + NH2NH*", "values": "as above"}, {"step": "N2H4* → 2 NH2*", "rev-vdW-DF2": [-0.95, 0.82, 5.5, 6.9, 7.8], "r²SCAN+rVV10": [-1.27, 0.75, 6.3, 7.5, 8.3], "optB88-vdW": [-0.95, 0.78, 6.0, 7.2, 8.1], "RPBE": [-0.66, 0.98, 3.9, 5.5, 6.6], "bonds_at_the_saddle": "N–N 2.13 Å", "log10_prefactor": 14.1}], "vtms*": [{"step": "vtms* → vtms(g)", "values": "as above"}, {"step": "vtms* → Si(CH3)3* + CH2CH*", "rev-vdW-DF2": [0.44, 0.88, 2.6, 4.2, 5.4], "r²SCAN+rVV10": [0.26, 0.8, 3.5, 5.0, 6.0], "optB88-vdW": [0.54, 0.97, 1.7, 3.5, 4.7], "RPBE": [0.67, 1.17, -0.5, 1.6, 3.2], "bonds_at_the_saddle": "C–Si 2.49 Å", "log10_prefactor": 12.0}, {"step": "vtms* → Si(CH3)2(CHCH2)* + CH3*", "rev-vdW-DF2": [0.35, 1.42, -2.9, -0.3, 1.5], "r²SCAN+rVV10": [0.13, 1.32, -1.9, 0.6, 2.3], "optB88-vdW": [0.47, 1.54, -4.2, -1.4, 0.6], "RPBE": [0.72, 1.84, -7.4, -4.0, -1.7], "bonds_at_the_saddle": "Si–C 2.25 Å", "log10_prefactor": 12.2}], "hfac*": [{"step": "hfac* + N2H4* → Hhfac* + NH2NH*", "values": "as above"}, {"step": "hfac* → CF2C(O)CHC(CF3)O* + F*", "rev-vdW-DF2": [0.14, 0.92, 3.3, 4.9, 6.0], "r²SCAN+rVV10": [-0.16, 0.85, 4.0, 5.5, 6.5], "optB88-vdW": [0.12, 0.87, 3.8, 5.3, 6.4], "RPBE": [0.69, 1.33, -1.2, 1.2, 2.9], "bonds_at_the_saddle": "C–F 1.93 Å", "log10_prefactor": 13.0}, {"step": "hfac* → CF3C(O)CC(CF3)O* + H*", "rev-vdW-DF2": [0.37, 1.15, 1.7, 3.6, 4.9], "r²SCAN+rVV10": [0.22, 1.15, 1.8, 3.6, 4.9], "optB88-vdW": [0.46, 1.26, 0.6, 2.6, 4.1], "RPBE": [0.62, 1.3, 0.2, 2.3, 3.8], "bonds_at_the_saddle": "C–H 1.70 Å", "log10_prefactor": 13.7}]}, "the_precursor_alone": {"gases_given_off_less_taken_up_per_nm2": {"Cu(hfac)(vtms)(g)": -3.3, "vtms(g)": 3.3, "HF(g)": 2.0, "Cu(hfac)2(g)": 0.3, "C2H2(g)": 0.24, "Hhfac(g)": 0.067, "H2(g)": 0.0099}, "left_on_each_nm2": {"CF3C(O)CC(CF3)O*": 2.1, "F*": 1.2, "CCO*": 1.1}, "one_of_its_routes": "Cu(hfac)(vtms)(g) → 1/2 Cu(s) + 1/2 Cu(hfac)2(g) + vtms(g)", "steps": [{"step": "Cu(hfac)(vtms)(g) → Cu(hfac)(vtms)*", "values": "as above"}, {"step": "Cu(hfac)(vtms)* → Cu(vtms)* + hfac*", "values": "as above"}, {"step": "Cu(vtms)* → Cu* + vtms*", "values": "as above"}, {"step": "Cu* + hfac* → Cu(hfac)*", "times": "1/2", "rev-vdW-DF2": [-0.62, 0.06, 11.7, 11.8, 11.9], "r²SCAN+rVV10": [-0.56, 0.12, 11.2, 11.4, 11.5], "optB88-vdW": [-0.59, 0.04, 12.0, 12.1, 12.1], "RPBE": [-1.07, 0.0, 12.4, 12.4, 12.4], "bonds_at_the_saddle": "Cu–O 3.89 Å", "log10_prefactor": 12.4}, {"step": "Cu(hfac)* + hfac* → Cu(hfac)2*", "times": "1/2", "rev-vdW-DF2": [-0.04, 0.06, 11.8, 11.9, 12.0], "r²SCAN+rVV10": [0.01, 0.12, 11.1, 11.3, 11.5], "optB88-vdW": [-0.16, 0.0, 13.0, 12.9, 12.8], "RPBE": [0.17, 0.21, 10.1, 10.5, 10.8], "bonds_at_the_saddle": "Cu–O 2.46 Å", "log10_prefactor": 12.4}, {"step": "Cu(hfac)2* → Cu(hfac)2(g)", "times": "1/2", "rev-vdW-DF2": [1.65, 1.65, 0.3, 3.3, 5.3], "r²SCAN+rVV10": [2.08, 2.08, -4.2, -0.5, 2.1], "optB88-vdW": [2.04, 2.04, -3.8, -0.1, 2.4], "RPBE": [-0.42, 0.0, 13.0, 13.1, 13.1], "log10_prefactor": 17.8}, {"step": "vtms* → vtms(g)", "values": "as above"}, {"step": "Cu* → Cu(s)", "times": "1/2", "values": "as above"}]}, "by_thermodynamics": {"Cu(hfac)(vtms)": {"reaction": "Cu(hfac)(vtms)(g) → SiO2(s) + Cu(s) + 33/4 C(s) + 7/4 CH4(g) + 6 HF(g)", "electronic energy, and free energy at 200, 300 and 400 °C with each gas at 1 bar, in eV": {"rev-vdW-DF2": [-8.85, -13.02, -13.82, -14.61], "r²SCAN+rVV10": [-8.83, -13.0, -13.8, -14.59], "optB88-vdW": [-8.92, -13.08, -13.89, -14.68], "RPBE": [-7.66, -11.83, -12.64, -13.43]}}, "N2H4": {"reaction": "N2H4(g) → 2 H2(g) + N2(g)", "electronic energy, and free energy at 200, 300 and 400 °C with each gas at 1 bar, in eV": {"rev-vdW-DF2": [-0.21, -1.88, -2.13, -2.38], "r²SCAN+rVV10": [-0.06, -1.73, -1.98, -2.23], "optB88-vdW": [-0.34, -2.0, -2.25, -2.51], "RPBE": [-0.4, -2.07, -2.32, -2.57]}}}, "decomposition_in_the_gas": {"method": "Single points in Gaussian bases in our DFT code, on PBE0-D3(BJ) structures, for the single steps that a search with the learned potential OrbMol-v2 found likeliest. Saddles have transition-state theory's rates, and bonds that break without one a ceiling, from rejoining at every collision. Surfaces, chains and routes of several steps aren't counted, and can be far faster. Against 5 measured rates of silanes' and aluminium alkyls' eliminations at high pressure, the rates were off by a mean factor of 18.1 in ωB97M-V, 19.8 in PBE0-D3(BJ) and 86.0 in r²SCAN-D4. So ωB97M-V missed our pass mark (tenfold, with differences under 50% off and 85% right in sign). No transition metal's rate was checked, nor the slowing at low pressure. These rates aren't in the simulation.", "Cu(hfac)(vtms)": {"fastest_at_400_°C": "Cu(hfac)(vtms) → Cu(hfac) + vtms", "log10 of a ceiling on the calculated channels' forward rate per second at 200, 300 and 400 °C": {"ωB97M-V": [1.1, 4.4, 6.4], "PBE0-D3(BJ)": [-0.4, 3.1, 5.6], "r²SCAN-D4": [-4.1, 0.1, 3.0], "ωB97M(2)": [-2.0, 1.8, 4.5], "CCSD(T)": [-1.2, 2.4, 5.0]}}, "N2H4": {"fastest_at_400_°C": "N2H4 → 2 NH2", "doubts": ["The total lacks N2H4 → NHNH + H2, which has no rate but may be faster."], "log10 of a ceiling on the calculated channels' forward rate per second at 200, 300 and 400 °C": {"ωB97M-V": [-16.7, -11.6, -8.0], "PBE0-D3(BJ)": [-16.1, -11.1, -7.6], "r²SCAN-D4": [-13.5, -9.0, -5.9], "ωB97M(2)": [-16.8, -11.7, -8.1], "CCSD(T)": [-15.6, -10.7, -7.3]}}}}, "simulated_growth": {"RPBE": {"at_400_°C_where_the_cycles_give_no_growth": {"left_on_each_nm2": {}}}}, "one_simulated_cycle": {"about": "Only the largest amounts are given.", "doses": [{"dose": "Cu(hfac)(vtms)", "gases_given_off_less_taken_up": {"Cu(hfac)(vtms)(g)": -0.3, "vtms(g)": 0.3, "NH3(g)": 0.096, "Cu(hfac)2(g)": 0.047, "N2(g)": 0.015, "NHNH(g)": 0.012}, "left_after_its_purge": {"N*": 3.0, "NH*": 2.5, "CF3C(O)CC(CF3)O*": 2.2, "F*": 0.52, "CCO*": 0.45}}, {"dose": "N2H4", "gases_given_off_less_taken_up": {"NH3(g)": 1.1, "N2H4(g)": -1.1, "N2(g)": 0.23, "NHNH(g)": 0.21, "Hhfac(g)": 0.18}, "left_after_its_purge": {"N*": 3.0, "NH*": 2.6, "CF3C(O)CC(CF3)O*": 2.0, "F*": 0.52, "CCO*": 0.45}}]}}